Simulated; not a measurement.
{"formula": "SrMgRhSn2", "space_group": "P4/nmm", "property": "Bader charges", "method": {"name": "r²SCAN, with Bader's analysis of the density", "program": "our DFT code", "known_error": "In our tests on over 100 crystals, our DFT code's and VASP's mean charges of an element differed by 0.01 e in the median, and by about 0.3 e at most, in perchlorates, where our DFT code's match a calculation with all the electrons."}, "notes": ["Sites are numbered by element in the order of the structure's list, and are given only where an element's atoms differ by 0.05 e or more.", "A Bader charge is not an oxidation state: in a salt it's usually smaller, and in an alloy it also counts how the atoms share the space.", "Our own script averages the atoms' charges, and gives any maximum of the density on a bond between two like atoms of a non-metal or metalloid to those atoms.", "Electrons between the atoms, as in an electride, count as an atom's unless the density has a maximum there.", "The values leave out spin–orbit coupling."], "structure": {"origin_choice": 2, "cell": {"a": 4.669, "c": 11.409}, "sites": [["Sr", "2c", 0.25, 0.25, 0.2653], ["Mg", "2a", 0.75, 0.25, 0], ["Rh", "2c", 0.25, 0.25, 0.6114], ["Sn", "2b", 0.75, 0.25, 0.5], ["Sn", "2c", 0.25, 0.25, 0.8408]], "relaxed_in": "r²SCAN", "starting_structure": "a calculated one from the Open Quantum Materials Database"}, "values": {"mean_charges_e": {"Sr": 1.4, "Mg": 1.4, "Rh": -1.07, "Sn": -0.87}, "charges_of_unlike_sites_e": {"Sn1": 0.27, "Sn2": -2.0}, "mean_basin_volumes_Å3": {"Sr": 20.3, "Mg": 8.8, "Rh": 24.7, "Sn": 35.3}}, "ground_state": {"method": "r²SCAN", "program": "our DFT code", "energy_above_hull_meV_per_atom": 33, "magnetic_order": "none"}, "run_times": {"this_property": ["Our DFT code, r²SCAN single point with Bader charges (10 atoms, 384 k-points): 25 s on 4 vCPUs (AMD EPYC)."]}}